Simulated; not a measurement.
{"formula": "Ag7NiF12", "space_group": "R-3", "property": "electric field gradients and quadrupole couplings", "method": {"name": "r²SCAN+U (U = 2.4 eV on Ni)", "program": "dft", "known_error": "In our tests on 74 crystals, none a known magnet or with a U, 83 quadrupole couplings lay typically 10% from the measured ones, but small ones can be far off, and in four salts with nearly degenerate d orbitals Fe's Mössbauer splittings were mostly 1.6 to 3 times too large."}, "notes": ["The gradients are those of the magnetic state, whose order, uneven filling of the orbitals or slight distortion can give a site a gradient or an asymmetry that the structure's symmetry forbids.", "The remaining notes are on the crystal's structure and ground state.", "r²SCAN+U can choose the wrong magnetic order, or give one to a crystal that really has none."], "caution": "Some of these results are doubtful; see the notes after them.", "values": {"sites": null}, "structure": {"cell": {"a": 15.493, "c": 5.869}, "sites": [["Ag", "3a", 0, 0, 0], ["Ag", "18f", 0.076, 0.2454, 0.5053], ["Ni", "3b", 0, 0, 0.5], ["F", "18f", 0.0467, 0.6031, 0.0202], ["F", "18f", 0.0458, 0.9247, 0.6967]], "relaxed_in": "r²SCAN+U (U = 2.4 eV on Ni)", "starting_structure": "a calculated one from the Alexandria database"}, "ground_state": {"method": "r²SCAN+U", "program": "dft", "energy_above_hull_meV_per_atom": 93, "magnetic_order": "ferromagnetic"}, "notes_on_the_results": {"notes": ["The gradients are for atoms at rest. Vzz is the tensor's principal value of largest size, in 10²¹ V/m², and η its asymmetry. C_Q is the size of eQVzz/h, for ⁶¹Ni, which has spin 3/2 and Q = +162 mb (Stone, IAEA, INDC(NDS)-0833, 2021). A site's number counts its element's sites in the structure's order. None is given as a value, since a gradient at Ni didn't settle.", "The gradient at Ni didn't settle, since its Vzz of about −0.22 changes by 0.19 on a coarser mesh of k-points.", "Vzz at other sites: Ag1 −3.43, Ag2 +2.24, F1 −10.2 (with η = 0.91, so of unsure sign), F2 +5.95 (with η = 0.86, so of unsure sign).", "At another element's site that isn't called unsure, a coarser mesh of k-points may change the gradient by up to a quarter, or by 0.04 × 10²¹ V/m² where it is small.", "The remaining notes are on the crystal's structure and ground state.", "The electrons with a U may settle in several states, and this is the lowest that a search found in this cell.", "The ground state's Fermi level lies about 0.6 eV below a gap of about 1.5 eV, with 3 holes between them for every 20 atoms.", "The crystal comes out as a metal with its U, which suits insulators: a U favours moments, and an order of charges or orbitals that would open a gap can be missed."]}, "run_times": {"this_property": ["r²SCAN+U single point with electric field gradients, 2 runs (20 atoms, spin-polarised): 1.9 min (250 k-points) and 4.0 min (625 k-points) on 16 vCPUs (AMD EPYC)."]}}